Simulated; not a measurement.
{"subject": "A step of wet etching: the Si–H bond of Si(GeH₃)₃–H, attacked in water by H₂O₂ with HCl, as an oxidant, with 3 further water molecules", "context": "The cluster is a free molecule that stands for one site of SiGe, with no lattice to hold it. The etchant is met in the SC-2 clean. Clusters and etchants are crossed systematically, so this needn't be a workable etch, and one step's rate isn't a film's etch rate.", "cluster_smiles": "[GeH3][Si:1]([GeH3])([GeH3])[H:2]", "etchant_smiles": "[OH:3][OH:4].Cl", "numbered_atoms": "1 is the centre, 2 leaves it, and 3 or an atom like it attacks, and parts from 4. Protons on N, O, S and halogens are free to move, so the names are of the starting forms.", "total_charge": 0, "method": {"search": "A learned potential (OrbMol-v2), with a correction for the solvent that we fitted to DFT, searched at random for the complexes, intermediates and saddles, with protons passing directly or by way of the other molecules. It kept only paths on which the named etchant breaks the named bond, though a water may bind the centre too, and which leave the cluster's other bonds whole. So an attack by another of the molecules, on another bond or on a capping group may be faster. Most of that search ran on a quicker network that we taught to copy the potential, which then refined the lowest. A further search sought only a 1,2-shift, in which the oxidant's O binds one end of the bond, and the other end moves on to it as the oxidant splits. All structures are closed shells, so no path by way of radicals, or of the solid's own electrons and holes, was searched.", "structures_and_vibrations": "B3LYP-D4 in PySCF, in a C-PCM continuum of water with SMD's radii (but at least 2 Å for metals), then converged the lowest candidates, followed each saddle downhill to both its ends by relaxations in short steps, and gave the vibrations, by differences of its forces. Its basis is def2-SVP on H to F, and def2-TZVP on heavier atoms without the main groups' f functions, with diffuse functions on N, chalcogens and halogens. Every structure, vibration and energy here is from DFT or beyond. ", "energies": "Final energies are single points by PySCF, in the def2-TZVPD basis with density fitting, in SMD's continuum of water at 25 °C, with SMD18's radii for Br and I and at least 2 Å for each metal. Elements past Kr have def2's scalar-relativistic core potentials, and there is no other relativity, no spin–orbit coupling and no counterpoise correction. The second continuum is C-PCM, with 1.2 times the van der Waals radii (1.32 Å for H, and at least 2.4 Å for metals) and no surface tensions. The values in a vacuum are on the same structures. There most ions with two or more negative charges don't bind their last electrons, which only the basis holds in. CCSD(T) is a composite estimate of its basis limit in a vacuum, with ωB97M-V's solvation energy added: Hartree–Fock in quadruple zeta, MP2's correlation extrapolated from triple and quadruple zeta (both by PySCF), and Psi4's DLPNO-CCSD(T) less its local MP2 in triple zeta, with its normal cut-offs, but for a tight one on pairs and looser ones on triples. The bases are jun-cc-pV(n+d)Z for H, B to F and Al to Cl, cc-pwCVnZ for the d block, and aug-cc-pwCVnZ less its highest diffuse shell for the heavier p block, with core potentials from Cu on. The d block's outer cores and the heavier p block's d shells are correlated, and other cores are frozen. On 14 small reactions of ours, the local approximation was 0.014 eV (0.6% of their mean size) from canonical CCSD(T) on average, and at most 0.04 eV (3%), and bound every complex a little too weakly.", "charges_and_bond_orders": "Charges, Wiberg's bond orders (both in intrinsic atomic orbitals) and frontier levels are ωB97M-V's in SMD. Atoms are numbered by their lines in that point's own structure, and angles are in degrees.", "free_energies": "A free energy adds to each method's energy the zero-point and thermal terms of a rigid rotor and harmonic oscillator, with Grimme's free-rotor entropy for soft modes, at 1 mol/L. Each state is the lowest arrangement that was found for it, with no symmetry number or entropy of conformers, so values are for one bond. Changes of conformer and of hydrogen bonds, the moves of protons away from an intermediate's centre or within the reactants' and products' complexes, and a metal's uptake of water are all taken to be fast.", "barriers_and_rates": "The barrier is the largest rise in free energy along the path, from the separate reactants, their complex, or any intermediate that is reached before that rise's top. B3LYP-D4, with estimated thermal terms, judges which minima off the path are so reached. But where such a minimum seemed deep enough to raise the barrier, and its way in lay within about 30 kJ/mol of that top, ωB97M-V at 25 °C settles it for all methods. Every method's barrier is along the path that is lowest by ωB97M-V, which needn't be its own lowest. Rates are Eyring's, with no tunnelling or recrossing. The continuum is that of pure water at 25 °C at every temperature, which is a rough stand-in for a hot or concentrated bath, and its own entropy is counted in the energy. Bringing molecules together costs a gas's entropy here, so a barrier from the separate reactants probably grows too fast with temperature, by roughly 15 kJ/mol in 100 K, and these rates give no reliable activation energy."}, "known_errors": "These calculations missed their check against measurements, in every method. On 31 measured rates of molecules in water, ωB97M-V's barriers are 13 kJ/mol (17%) off on average, which is over a hundredfold in rate. It orders 49 of 53 clearly different pairs of molecules' rates rightly, but its differences are about as far off as the measured ones are large. Against 19 etch rates of Si, Ge and their compounds, each taken as one site's barrier, it's 27 kJ/mol (30%) off, and orders only 16 of 21 clear pairs rightly, so it doesn't predict selectivities. Its 22 activation energies are 30 kJ/mol (51%) too low on average. No molecule tested an oxidation, fluoride's attack on Si, or any bond of Si or Ge but Si–O, and nothing tested HfO₂, ZrO₂, a low-k film or any III–V compound but AlN. For Si–Si and Si–H bonds, ωB97M-V's barriers are 4 kJ/mol (5%) off on average against five etch rates of silicon, in baths with no oxidant. In our oxidations by peroxides, ωB97M-V is on average 14 kJ/mol (about 12% of the barrier) above CCSD(T) at 100 highest saddles whose O–O is over 1.7 Å, by up to 49, but on average level with it at 292 shorter ones. So a barrier with a long O–O is probably too high, and its choice between two mechanisms with unlike O–O lengths is unreliable. The products' complex is the lowest oxidised form that was found, which may lie further steps beyond the last saddle. In our own tests, three new searches in place of the one, with an earlier and less thorough way of following them up, moved 102 barriers by 4 kJ/mol (6%) on average, 13 of them by over 10, and by at most 26. Converging and vibrating the structures again in a triple-zeta basis on every atom moved 21 smaller cases' barriers by 1.2 kJ/mol (1.4%) on average, and by at most 4. The forces leave out the grid's response. Adding it, on a finer grid, moved 34 structures' free energies by 0.3 kJ/mol on average (0.4% of a typical barrier), and by at most 3.", "separate_reactants": {"about": "The zero of every level is the cluster alone at 1 mol/L, and the etchant together with its waters at 1 mol/L, each in the continuum. That leaves out the coming together of Cl⁻, H₃O⁺ and H₂O₂ from a dilute bath, whose free energy is +42 kJ/mol by ωB97M-V at 1 mol/L, from three waters round each.", "cluster": {"centre": "Si2", "centre's_charge": 0.14, "centre's_neighbours": [{"atoms": "Si2–H8", "group": "H, which leaves", "length_ang": 1.49, "bond_order": 0.96, "charge": -0.1}, {"atoms": "Si2–Ge1", "group": "GeH₃", "length_ang": 2.39, "bond_order": 0.99, "charge": 0.24, "angle_from_the_leaving_atom": 109}, {"atoms": "Si2–Ge3", "group": "GeH₃", "length_ang": 2.391, "bond_order": 0.99, "charge": 0.24, "angle_from_the_leaving_atom": 109}, {"atoms": "Si2–Ge4", "group": "GeH₃", "length_ang": 2.39, "bond_order": 0.99, "charge": 0.24, "angle_from_the_leaving_atom": 109}], "highest_filled_eV": -9.488, "lowest_empty_eV": 1.269}, "etchant_with_its_waters": {"molecules": "H₂O₂ + Cl⁻ + H₃O⁺ + 2 H₂O", "highest_filled_eV": -9.955}}, "mechanism": "oxidation in one step", "lowest_path_found": [{"point": "the reactants' complex", "molecules": "Ge₃SiH₁₀ + H₂O₂ + Cl⁻ + H₃O⁺ + 2 H₂O", "free_energy_at_25_C_kJ_per_mol": {"ωB97M-V": 25.5, "PBE0-D3(BJ)": 22.3, "r²SCAN-D4": 28.9, "LC-ωPBE-D3(BJ)": 21.8, "ωB97M-V in C-PCM": 40.9}, "energy_without_thermal_terms_by_ωB97M-V_kJ_per_mol": -24.4, "centre": "Si2", "centre's_charge": 0.12, "centre's_neighbours": [{"atoms": "Si2–H5", "group": "H, which leaves", "length_ang": 1.484, "bond_order": 0.96, "charge": -0.1}, {"atoms": "Si2–Ge1", "group": "GeH₃", "length_ang": 2.388, "bond_order": 0.99, "charge": 0.24, "angle_from_the_leaving_atom": 109}, {"atoms": "Si2–Ge3", "group": "GeH₃", "length_ang": 2.389, "bond_order": 0.99, "charge": 0.25, "angle_from_the_leaving_atom": 108}, {"atoms": "Si2–Ge4", "group": "GeH₃", "length_ang": 2.39, "bond_order": 0.99, "charge": 0.25, "angle_from_the_leaving_atom": 109}], "imaginary_modes_counted_as_real_per_cm": ["7i"]}, {"point": "saddle 1", "what": "Between the two ends of its descents, Si2–O7 forms, H5–O6 forms, Si2–H5 breaks, O6–O7 breaks and H29 moves from O11 to O6.", "unstable_mode_per_cm": "776i", "that_mode_mostly_changes": ["Si2–H5", "O6–O7", "Si2–O7"], "free_energy_at_25_C_kJ_per_mol": {"ωB97M-V": 138.5, "PBE0-D3(BJ)": 115.4, "r²SCAN-D4": 83.6, "LC-ωPBE-D3(BJ)": 158.0, "ωB97M-V in C-PCM": 140.1}, "energy_without_thermal_terms_by_ωB97M-V_kJ_per_mol": 93.6, "centre": "Si2", "centre's_charge": 0.18, "centre's_neighbours": [{"atoms": "Si2–H5", "group": "H, which leaves", "length_ang": 1.568, "bond_order": 0.69, "charge": -0.02}, {"atoms": "Si2–Ge1", "group": "GeH₃", "length_ang": 2.393, "bond_order": 0.99, "charge": 0.26, "angle_from_the_leaving_atom": 107}, {"atoms": "Si2–Ge3", "group": "GeH₃", "length_ang": 2.396, "bond_order": 0.98, "charge": 0.26, "angle_from_the_leaving_atom": 102}, {"atoms": "Si2–Ge4", "group": "GeH₃", "length_ang": 2.395, "bond_order": 0.98, "charge": 0.27, "angle_from_the_leaving_atom": 107}, {"atoms": "Si2–O7", "group": "OH(O)", "length_ang": 2.975, "bond_order": 0.1, "charge": -0.38, "hydrogen_bonds_accepted": 0, "angle_from_the_leaving_atom": 8}], "other_changing_bonds": [{"atoms": "O6–O7", "length_ang": 1.716, "bond_order": 0.68}, {"atoms": "O6–H29", "length_ang": 1.045, "bond_order": 0.62}, {"atoms": "O11–H29", "length_ang": 1.487, "bond_order": 0.22}]}, {"point": "the products' complex", "molecules": "Ge₃SiH₁₀O + H₃O⁺ + Cl⁻ + 3 H₂O", "free_energy_at_25_C_kJ_per_mol": {"ωB97M-V": -394.2, "PBE0-D3(BJ)": -393.6, "r²SCAN-D4": -393.4, "LC-ωPBE-D3(BJ)": -397.0, "ωB97M-V in C-PCM": -389.5}, "energy_without_thermal_terms_by_ωB97M-V_kJ_per_mol": -453.9, "centre": "Si2", "centre's_charge": 0.61, "centre's_neighbours": [{"atoms": "Si2–H5", "group": "H(O), which leaves", "length_ang": 2.936, "bond_order": 0, "charge": 0.39}, {"atoms": "Si2–Ge1", "group": "GeH₃", "length_ang": 2.392, "bond_order": 0.97, "charge": 0.22}, {"atoms": "Si2–Ge3", "group": "GeH₃", "length_ang": 2.397, "bond_order": 0.95, "charge": 0.2}, {"atoms": "Si2–Ge4", "group": "GeH₃", "length_ang": 2.399, "bond_order": 0.95, "charge": 0.19}, {"atoms": "Si2–O6", "group": "OH", "length_ang": 1.68, "bond_order": 0.73, "charge": -0.87, "hydrogen_bonds_accepted": 0}]}], "barrier": {"at_25_C_kJ_per_mol": {"ωB97M-V": 138.5, "PBE0-D3(BJ)": 115.4, "r²SCAN-D4": 83.6, "LC-ωPBE-D3(BJ)": 158.0, "ωB97M-V in C-PCM": 140.1}, "range_over_the_methods_kJ_per_mol": 74.4, "that_range_as_percent_of_ωB97M-V's_barrier": 54, "by_ωB97M-V_it_runs": "from the separate reactants to saddle 1", "its_parts_by_ωB97M-V_kJ_per_mol": {"energy_in_a_vacuum": 60.8, "the_continuum": 32.7, "zero_point_energy": -7.1, "thermal_enthalpy": 3.5, "minus_T_times_entropy": 48.5}, "the_same_rise_by_the_structures'_B3LYP-D4_kJ_per_mol": 111.8}, "rates": [{"celsius": 25, "barrier_by_ωB97M-V_kJ_per_mol": 138.5, "log10_of_the_rate_per_second_with_1_mol_per_L_of_etchant_with_its_parts_together": {"ωB97M-V": -11.5, "PBE0-D3(BJ)": -7.4, "r²SCAN-D4": -1.9, "LC-ωPBE-D3(BJ)": -14.9, "ωB97M-V in C-PCM": -11.8}}, {"celsius": 80, "barrier_by_ωB97M-V_kJ_per_mol": 148.1, "log10_of_the_rate_per_second_with_1_mol_per_L_of_etchant_with_its_parts_together": {"ωB97M-V": -9.0, "PBE0-D3(BJ)": -5.6, "r²SCAN-D4": -0.9, "LC-ωPBE-D3(BJ)": -11.9, "ωB97M-V in C-PCM": -9.3}}], "net_reaction": {"about": "That bond's reaction with the neutral reagent, between separate molecules in the continuum with no explicit water, each at 1 mol/L but for water, which is pure. The path's own products may differ from these, as by taking up water. Against eight measured equilibria, ωB97M-V's net reactions are 28 kJ/mol (109%) too favourable for the four in which HF replaces a borate's OH, and 6 (47%) off on average for the rest.", "smiles": "OO + [GeH3][SiH]([GeH3])[GeH3] >> O + O[Si]([GeH3])([GeH3])[GeH3]", "free_energy_at_25_C_kJ_per_mol": {"ωB97M-V": -396.9, "PBE0-D3(BJ)": -390.2, "r²SCAN-D4": -393.1, "LC-ωPBE-D3(BJ)": -397.0, "CCSD(T)": -407.9, "ωB97M-V in C-PCM": -394.5}, "energy_without_thermal_terms_by_ωB97M-V_kJ_per_mol": -412.3}, "other_saddles_or_held_points": {"about": "These are the structures' own B3LYP-D4 energies, with no thermal terms, above the reactants' complex. None is on the paths above.", "list": [{"between": ["the reactants' complex", "the products' complex"], "is_a_saddle": true, "energy_kJ_per_mol": 108.1, "changing_bonds_ang": ["Si–H 1.54", "Si–O 1.97", "H–O 1.81", "O–O 1.65", "O–H 1.51", "O–H 1.04", "O–H 1.04", "O–H 1.50"]}]}, "starts_in_the_search": 11346, "series": ["Si–H, with H or GeH₃ on the centre, in which what changes is the number of GeH₃ groups on the centre", "Si–H, with OH or GeH₃ on the centre, in which what changes is the number of GeH₃ groups on the centre", "Si–H, with F or GeH₃ on the centre, in which what changes is the number of GeH₃ groups on the centre", "Si–H, with SiH₃ or GeH₃ on the centre, in which what changes is the number of GeH₃ groups on the centre", "M–H with three M′H₃ groups, in which what changes is the elements M and M′", "Si(GeH₃)₃–H with each etchant"], "structures_ang": {"the separate cluster": ["Ge -1.909 -0.690 0.993", "Si -0.333 0.466 -0.381", "Ge 1.278 1.575 0.994", "Ge 0.770 -1.084 -1.828", "H -2.629 0.277 1.957", "H -1.181 -1.755 1.840", "H -2.979 -1.405 0.141", "H -1.051 1.481 -1.202", "H 0.602 2.580 1.951", "H 2.040 0.540 1.848", "H 2.310 2.343 0.141", "H 1.814 -0.373 -2.716", "H 1.503 -2.151 -0.988", "H -0.236 -1.806 -2.750"], "the reactants' complex": ["Ge -1.732 -1.815 0.217", "Si -0.503 -0.325 -1.187", "Ge 0.978 -1.549 -2.607", "Ge -2.000 1.014 -2.482", "H 0.318 0.573 -0.336", "O 2.937 -1.117 0.869", "O 3.764 -0.051 0.375", "Cl 2.384 2.690 0.522", "O 0.274 1.812 2.400", "O -2.127 1.966 1.464", "O 0.995 -0.588 2.772", "H -0.789 -2.636 1.125", "H -2.709 -1.043 1.133", "H -2.561 -2.803 -0.629", "H 0.215 -2.605 -3.432", "H 2.041 -2.294 -1.763", "H 1.724 -0.614 -3.581", "H -2.868 1.913 -1.572", "H -1.227 1.930 -3.454", "H -2.949 0.125 -3.312", "H 2.582 -1.521 0.053", "H 3.194 0.765 0.457", "H 0.958 2.155 1.727", "H 0.511 0.812 2.562", "H -0.659 1.868 1.984", "H -2.185 2.263 0.540", "H -2.531 1.081 1.462", "H 0.291 -1.237 2.611", "H 1.676 -0.767 2.081"], "saddle 1": ["Ge -2.732 -0.848 -0.185", "Si -0.954 -0.418 -1.728", "Ge -0.734 -2.174 -3.343", "Ge -0.970 1.760 -2.723", "H 0.389 -0.549 -0.930", "O 2.737 -0.303 1.161", "O 1.427 -0.375 0.055", "Cl -0.201 2.077 0.976", "O -0.849 -0.068 3.174", "O 2.886 2.251 1.492", "O 1.577 -1.237 3.207", "H -3.895 -1.519 -0.946", "H -2.250 -1.813 0.917", "H -3.244 0.448 0.465", "H -1.996 -2.197 -4.231", "H -0.594 -3.542 -2.645", "H 0.499 -1.939 -4.238", "H -1.985 2.680 -2.022", "H 0.433 2.390 -2.650", "H -1.370 1.626 -4.209", "H 2.886 0.705 1.291", "H 0.921 0.424 0.412", "H -0.726 0.632 2.490", "H 2.015 -0.989 4.036", "H -1.495 -0.678 2.783", "H 1.928 2.438 1.347", "H 3.348 2.708 0.771", "H 0.669 -0.823 3.246", "H 2.280 -0.668 2.027"], "the products' complex": ["Ge 1.421 -2.034 2.305", "Si 0.583 0.120 1.687", "Ge -0.192 1.324 3.609", "Ge 2.321 1.368 0.604", "H -0.632 -1.588 -0.370", "O -0.686 -0.195 0.633", "O -0.888 -1.007 -3.185", "Cl -1.690 2.252 -0.890", "O -3.123 0.214 -2.796", "O 0.507 1.125 -2.838", "O -0.608 -2.334 -1.025", "H 2.610 -1.884 3.275", "H 1.904 -2.807 1.059", "H 0.331 -2.879 3.000", "H -1.298 0.542 4.352", "H 0.974 1.562 4.592", "H -0.768 2.700 3.208", "H 2.737 0.690 -0.723", "H 3.569 1.433 1.511", "H 1.890 2.813 0.279", "H -1.065 0.584 0.143", "H -0.256 -0.203 -3.085", "H -3.781 -0.308 -2.310", "H -1.823 -0.600 -3.075", "H -2.801 0.893 -2.153", "H 1.331 0.971 -2.348", "H -0.090 1.586 -2.198", "H -0.739 -1.596 -2.349", "H 0.262 -2.747 -0.910"]}, "run_times": ["search by a learned potential (OrbMol-v2) plus a model of solvation, 2 runs (29 atoms): 333 to 882 s each on 32 vCPUs (AMD EPYC, Intel Xeon).", "convergence of saddles, with the descents to their ends, by B3LYP-D4 in C-PCM water, in PySCF, 3 runs (29 atoms): 987 to 2,457 s each on 16 vCPUs (AMD EPYC).", "relaxation of the lowest candidates by B3LYP-D4 in C-PCM water, in PySCF, 3 runs (29 atoms): 515 to 794 s each on 16 vCPUs (AMD EPYC).", "vibrations by B3LYP-D4 in C-PCM water, in PySCF, 3 runs (29 atoms): 922 to 987 s each on 32 vCPUs (AMD EPYC, Intel Xeon).", "def2-TZVPD single points in PySCF, in four functionals in SMD water, and in ωB97M-V also in C-PCM and a vacuum, 6 runs (29 atoms): 754 to 1,021 s each on 8 vCPUs (AMD EPYC, Intel Xeon).", "search by a learned potential (OrbMol-v2) plus a model of solvation, 5 runs (14 to 15 atoms): 23 to 351 s each on 16 vCPUs (AMD EPYC, Intel Xeon).", "relaxation of the lowest candidates by B3LYP-D4 in C-PCM water, in PySCF, 5 runs (3 to 15 atoms): 17 to 277 s each on 4 vCPUs (AMD EPYC, Intel Xeon).", "vibrations by B3LYP-D4 in C-PCM water, in PySCF, 2 runs (14 to 15 atoms): 179 to 199 s each on 16 vCPUs (AMD EPYC, Intel Xeon).", "vibrations by B3LYP-D4 in C-PCM water, in PySCF, 4 runs (3 to 15 atoms): 7 to 371 s each on 4 vCPUs (AMD EPYC, Intel Xeon).", "def2-TZVPD single points in PySCF, in four functionals in SMD water, and in ωB97M-V also in C-PCM and a vacuum, 6 runs (3 to 15 atoms): 18 to 213 s each on 4 vCPUs (AMD EPYC, Intel Xeon).", "search by a learned potential (OrbMol-v2) plus a model of solvation, 2 runs (3 to 4 atoms): 10 to 60 s each on 4 vCPUs (AMD EPYC).", "relaxation of the lowest candidates by B3LYP-D4 in C-PCM water, in PySCF (15 atoms): 36 s on 8 vCPUs (AMD EPYC)."]}